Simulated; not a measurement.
{"formula": "Pd2GaTe3", "space_group": "P-3m1", "property": "band gap", "method": {"name": "HSE06, without phonons or spin–orbit coupling, but for the values that name the coupling", "program": "dft", "known_error": "In our tests HSE06 closed several narrow gaps, of up to 0.3 eV, and an optical one of 0.75 eV. A zero can also be false where the real crystal has a lower symmetry."}, "notes": ["The calculation keeps the crystal's symmetry, so it could miss a gap that needs orbitals or charges to order, or atoms to pair."], "structure": {"cell": {"a": 7.942, "c": 5.177}, "sites": [["Pd", "1a", 0, 0, 0], ["Pd", "3e", 0.5, 0, 0], ["Ga", "2d", "1/3", "2/3", 0.2692], ["Te", "6i", 0.1713, 0.8287, 0.7364]], "relaxed_in": "r²SCAN+rVV10", "starting_structure": "a calculated one from the Alexandria database"}, "values": {"band_gap_eV": 0.0, "band_gap_with_spin_orbit_eV": 0.0}, "ground_state": {"method": "r²SCAN+rVV10", "program": "dft", "energy_above_hull_meV_per_atom": 92, "band_gap_eV": 0.0, "band_gap_with_spin_orbit_eV": 0.0, "magnetic_order": "none"}, "notes_on_the_results": {"notes": ["When HSE06 is made self-consistent with spin–orbit coupling, there is still no gap."]}, "run_times": {"this_property": ["HSE06 single point with band energies (12 atoms, 72 k-points, bands at 6 k-points): 68 s on 16 vCPUs (AMD EPYC).", "HSE06 single point (12 atoms, 72 k-points): 32 s on 16 vCPUs (AMD EPYC).", "r²SCAN+SOC single point with band energies (12 atoms, 144 k-points, with a search for the band edges over many further k-points): 16 s on 16 vCPUs (AMD EPYC).", "HSE06+SOC single point with band energies (12 atoms, 72 k-points, bands at 2 k-points): 4.5 min on 32 vCPUs (AMD EPYC).", "r²SCAN single point (12 atoms, 36 k-points): 7 s on 4 vCPUs (AMD EPYC).", "r²SCAN single point (12 atoms, 480 k-points): 7 s on 16 vCPUs (AMD EPYC).", "r²SCAN single point with band energies (12 atoms, 200 k-points, bands at 132 k-points): 16 s on 16 vCPUs (AMD EPYC).", "Together these used 3.0 vCPU-hours."]}}